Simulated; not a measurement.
{"formula": "C12H16N2O2S", "space_group": "P-1", "property": "effective masses", "method": {"name": "r²SCAN+rVV10 without spin–orbit coupling or phonons, as the bare bands' conductivity masses, averaged over each edge's carriers at 300 K", "program": "The DFT code and BoltzTraP2 26.3.1"}, "notes": ["A carrier's mass is the harmonic mean over directions.", "The distance to the next band is the least at one k-point, among the states within 0.1 eV of the edge.", "A density-of-states mass gives the effective density of states at 300 K, and can lie under the conductivity mass where a band isn't parabolic.", "Coordinates of k are in the reciprocal axes of the conventional cell.", "The remaining notes are on the crystal's structure and ground state.", "In a crystal of molecules, the gap in r²SCAN+rVV10 was typically 35 to 45% narrower than by G₀W₀ in our tests."], "structure": {"cell": {"a": 8.159, "b": 8.21, "c": 10.274, "alpha": 99.83, "beta": 107.41, "gamma": 109.88}, "sites": [["C", "2i", 0.029, 0.2173, 0.478], ["C", "2i", 0.0581, 0.402, 0.7016], ["C", "2i", 0.1208, 0.1641, 0.3821], ["C", "2i", 0.14, 0.3472, 0.6123], ["C", "2i", 0.138, 0.6734, 0.3443], ["C", "2i", 0.1674, 0.8575, 0.5648], ["C", "2i", 0.2298, 0.9917, 0.9687], ["C", "2i", 0.252, 0.8037, 0.4773], ["C", "2i", 0.2656, 0.1784, 0.9446], ["C", "2i", 0.3438, 0.0351, 0.1257], ["C", "2i", 0.4553, 0.2366, 0.193], ["C", "2i", 0.4556, 0.3088, 0.0655], ["H", "2i", 0.049, 0.0191, 0.3239], ["H", "2i", 0.0803, 0.9055, 0.9383], ["H", "2i", 0.1153, 0.238, 0.3028], ["H", "2i", 0.1448, 0.5022, 0.8059], ["H", "2i", 0.1232, 0.7012, 0.0413], ["H", "2i", 0.1547, 0.2191, 0.955], ["H", "2i", 0.2574, 0.9607, 0.6675], ["H", "2i", 0.2687, 0.1972, 0.443], ["H", "2i", 0.2673, 0.1793, 0.839], ["H", "2i", 0.2923, 0.4036, 0.647], ["H", "2i", 0.2808, 0.9131, 0.9058], ["H", "2i", 0.3813, 0.2912, 0.249], ["H", "2i", 0.4043, 0.8616, 0.5124], ["H", "2i", 0.43, 0.6987, 0.9663], ["H", "2i", 0.4051, 0.7296, 0.7278], ["H", "2i", 0.4733, 0.4497, 0.0894], ["O", "2i", 0.1131, 0.4306, 0.1303], ["O", "2i", 0.4319, 0.6447, 0.3137], ["N", "2i", 0.2505, 0.7414, 0.124], ["N", "2i", 0.3573, 0.9251, 0.1982], ["S", "2i", 0.2413, 0.6096, 0.2293]], "relaxed_in": "r²SCAN+rVV10", "starting_structure": "a measured one from the Crystallography Open Database"}, "values": {"electron_mass_mₑ": 5.6, "electron_masses_by_direction_mₑ": {"at 23° from the normal to the bc plane": 3.0, "at 8° from b": 6.5, "at 5° from the normal to the ab plane": 24}, "electron_density_of_states_mass_mₑ": 4.4, "effective_density_of_conduction_states_at_300_K_per_cm3": 2.3e+20, "conduction_bottom_at": "zone-boundary point k = (0, 0, 0.5)", "distance_to_the_next_conduction_band_eV": 0.08, "hole_mass_mₑ": 3.4, "hole_masses_by_direction_mₑ": {"at 7° from [10−1]": 1.3, "at 9° from b": 9.9, "at 23° from [111]": 29}, "hole_density_of_states_mass_mₑ": 6.0, "effective_density_of_valence_states_at_300_K_per_cm3": 3.7e+20, "valence_top_at": "zone-boundary point k = (0, 0.5, −0.5)", "distance_to_the_next_valence_band_eV": 0.04}, "ground_state": {"method": "r²SCAN+rVV10", "program": "dft", "energy_above_hull_meV_per_atom": 211, "magnetic_order": "none"}, "notes_on_the_results": {"notes": ["The remaining notes are on the crystal's structure and ground state.", "Its volume ends 6% smaller than in the measured structure from which it began. The calculation leaves out thermal and zero-point expansion."], "on_the_method": {"known_error": "We have no test on crystals of molecules or on bands as narrow as its electrons' and holes', whose masses depend strongly on the functional, and whose real carriers often hop as small polarons."}}, "run_times": {"this_property": ["r²SCAN+rVV10 single point with band energies, 7 runs (66 atoms, 18 k-points): from 8 s (bands at 1 k-point) to 48 s (bands at 310 k-points) on 16 vCPUs (AMD EPYC), summing to 3.5 min.", "BoltzTraP2, band interpolation and Boltzmann transport (66 atoms, 5 bands, 600 irreducible k-points): 19 s on 4 vCPUs (Intel Xeon).", "Together these used 57 vCPU-minutes."]}}